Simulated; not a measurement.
{"formula": "V4FeGe3", "space_group": "I4/mcm", "property": "plasma frequency and Fermi velocity", "method": {"name": "r²SCAN", "program": "The DFT code and BoltzTraP2 26.3.1", "known_error": "In our tests on 28 metals, its plasma frequencies missed the measured ones by 13% in the median and were mostly too high, most of all in the magnets Fe and FeSn, at 1.7 and 2.6 times the measured."}, "notes": ["BoltzTraP2 interpolated the bands from 1076 irreducible k-points. The sums over the Fermi surface are at 300 K, without spin–orbit coupling. The plasma frequency is Drude's, unscreened. All electrons are taken to have one mean free path λ, which isn't calculated. Correlations that make electrons heavier are left out.", "These are the figures of the magnetic order that is given, and can change much with that order.", "The remaining notes are on the crystal's structure and ground state.", "r²SCAN can give a metal moments that are too large, or that the real one lacks, and can choose the wrong order."], "caution": "The crystal's structure or ground state is in some doubt; see the notes after the results.", "structure": {"cell": {"a": 9.606, "c": 4.802}, "sites": [["V", "16k", 0.0794, 0.2252, 0], ["Fe", "4b", 0, 0.5, 0.25], ["Ge", "4a", 0, 0, 0.25], ["Ge", "8h", 0.1615, 0.6615, 0]], "relaxed_in": "r²SCAN", "starting_structure": "a calculated one from the Alexandria database"}, "values": {"plasma_frequency_eV": 1.03, "rms_fermi_velocity_1e5_m_per_s": 1.22, "resistivity_times_mean_free_path_1e-16_ohm_m2": 63.7, "lowest_plasma_frequency_eV": 1.0, "highest_plasma_frequency_eV": 1.1, "resistivity_times_mean_free_path_along_best_axis_1e-16_ohm_m2": 50.3, "resistivity_times_mean_free_path_along_worst_axis_1e-16_ohm_m2": 73.4, "spin_polarisation_of_current_percent": -33}, "ground_state": {"method": "r²SCAN", "program": "dft", "energy_above_hull_meV_per_atom": 0, "magnetic_order": "ferrimagnetic"}, "notes_on_the_results": {"notes": ["The plasma frequency is 1.00 eV in the ab plane and 1.10 along c, with a root mean square of 1.03.", "The resistivity times λ is 73.4 × 10⁻¹⁶ Ω m² in the ab plane and 50.3 along c, with a harmonic mean of 63.7.", "The mean plasma frequency is 0.60 eV for the majority spin and 0.84 eV for the minority spin, which add in squares. In these sums the two spins have 0.15 and 0.22 states per eV and atom, with root-mean-square velocities of 1.11 and 1.29 × 10⁵ m/s. With one relaxation time, the current's spin polarisation is 33%, in favour of the minority spin.", "The remaining notes are on the crystal's structure and ground state.", "In its magnetic order, a distortion shifts atoms by up to 0.02 Å, which is averaged out in the structure that is given."]}, "run_times": {"this_property": ["r²SCAN single point with band energies, 8 runs (16 atoms, 375 k-points, spin-polarised): from 17 s (bands at 50 k-points) to 4.0 min (bands at 320 k-points) on 16 vCPUs, summing to 14 min.", "BoltzTraP2, band interpolation and Boltzmann transport, 4 runs (16 atoms): from 5 s (15 bands, 50 irreducible k-points) to 8 s (16 bands, 1,076 irreducible k-points) on 4 vCPUs (AMD EPYC), summing to 24 s.", "Together these used 3.8 vCPU-hours."]}}